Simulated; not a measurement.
{"formula": "Sr4AgSn8", "space_group": "Pmm2", "property": "relaxed structure and formation energy", "method": {"name": "r²SCAN", "program": "dft", "known_error": "On alloys and other crystals with few anions or none in our tests, it missed measured formation enthalpies by 0.05 eV per atom and volumes by 1.5% on average. Its competing phases and elements may have used any of our builds. Put on one zero, their energies agreed within 0.13 meV per atom in nine of ten, but about one magnetic run in fifty ended in another state."}, "notes": ["A learned potential took the relaxation's first steps, and DFT finished it. No distortion of lower symmetry was looked for, except any that an order of spins or orbitals brings, so the crystal may be unstable against one.", "The values with spin–orbit coupling rest on a further run, with no atom moved. All the others leave it out.", "The hull is built from a list of measured and predicted phases of these elements, in the same method. Most of those were relaxed by a learned potential and then loosely by DFT, which in a few left the potential's cell as it was.", "In our tests the cohesive energies of 22 transition metals missed by 0.4 eV per atom on average, and a compound carries its elements' errors in proportion.", "The states at the Fermi level are averaged over about 0.1 eV.", "A label such as Sr1 counts that element's sites, in the structure's order.", "The formation energy is relative to fcc Sr (ferromagnetic in r²SCAN, unlike the real metal; the moments lower that metal by about 8 meV per Sr atom), fcc Ag and grey Sn.", "Our list of phases has no other structure of this formula, so none was compared.", "r²SCAN puts grey tin, the reference for Sn, about 0.1 eV per atom too far below white tin, the metal (against the real difference in Mehl et al., arXiv:2010.07168). So a metal's formation energy can be about 0.1 eV too high for each Sn atom, as our fit to measured intermetallics also finds, with a wide scatter. That changes its energy above the hull only where elemental Sn is a competing phase."], "values": {"formation_energy_eV_per_atom": -0.445, "energy_above_hull_meV_per_atom": 116, "cohesive_energy_eV_per_atom": 3.22, "band_gap_eV": 0.0, "states_at_fermi_level_per_eV_per_atom": 0.52, "unenhanced_sommerfeld_coefficient_mJ_per_K2_per_mol_of_atoms": 1.23, "density_g_per_cm3": 5.72, "volume_Å3_per_atom": 31.44, "magnetic_order": "none", "formation_energy_with_spin_orbit_eV_per_atom": -0.448, "band_gap_with_spin_orbit_eV": 0.0, "states_at_fermi_level_with_spin_orbit_per_eV_per_atom": 0.52, "dimensions_of_bonding": 3, "is_polar": true, "nearest_neighbours_Å": {"Ag–Sn": 2.73, "Sn–Sn": 2.81, "Sr–Ag": 3.39, "Sr–Sn": 3.43}, "neighbours": {"Sr1, Sr2 and Sr3": "10 Sn at 3.43 to 3.83 Å", "Sr4": "4 Ag at 3.39 Å and 10 Sn (4 at 3.46, 2 at 3.79 and 4 at 3.86 Å)", "Ag": "5 Sn (1 at 2.73, 2 at 2.87 and 2 at 2.90 Å) and 4 Sr at 3.39 Å", "Sn1 and Sn8": "4 Sn at 3.14 Å and 4 Sr at 3.58 to 3.67 Å", "Sn2": "1 Ag at 2.73 Å, 2 Sn at 2.81 Å and 6 Sr (4 at 3.46 and 2 at 3.80 Å)", "Sn3 and Sn7": "2 Sn at 2.84 Å (104° apart) and 6 Sr at 3.43 to 3.83 Å", "Sn4 and Sn6": "2 Ag at 2.87 to 2.90 Å, 4 Sn at 3.14 Å and 4 Sr at 3.55 to 3.86 Å", "Sn5": "2 Sn at 2.81 Å (105° apart) and 6 Sr (4 at 3.44 and 2 at 3.86 Å)"}, "lowest_mixture_of_other_formulas": [{"formula": "SrSn2", "space_group": "P6_3mc", "share_of_atoms": 0.808, "formation_energy_eV_per_atom": -0.604, "structure_is_by_analogy": true}, {"formula": "SrAg2Sn2", "space_group": "I4/mmm", "share_of_atoms": 0.192, "formation_energy_eV_per_atom": -0.381, "structure_is_from": "the Materials Project"}], "energy_above_that_mixture_meV_per_atom": 116}, "structure": {"cell": {"a": 4.465, "b": 4.424, "c": 20.687}, "sites": [["Sr", "1a", 0, 0, 0], ["Sr", "1b", 0, 0.5, 0.4939], ["Sr", "1c", 0.5, 0, 0.2174], ["Sr", "1d", 0.5, 0.5, 0.7136], ["Ag", "1a", 0, 0, 0.7752], ["Sn", "1a", 0, 0, 0.3581], ["Sn", "1a", 0, 0, 0.6433], ["Sn", "1b", 0, 0.5, 0.1509], ["Sn", "1b", 0, 0.5, 0.8658], ["Sn", "1c", 0.5, 0, 0.561], ["Sn", "1c", 0.5, 0, 0.8626], ["Sn", "1d", 0.5, 0.5, 0.0662], ["Sn", "1d", 0.5, 0.5, 0.3543]], "relaxed_in": "r²SCAN", "before_relaxation": {"source": "a calculated one from the Alexandria database", "space_group": "Pmm2", "cell": {"a": 4.518, "b": 4.566, "c": 19.861}, "sites": [["Sr", "1a", 0, 0, 0], ["Sr", "1b", 0, 0.5, 0.4868], ["Sr", "1c", 0.5, 0, 0.2066], ["Sr", "1d", 0.5, 0.5, 0.7047], ["Ag", "1a", 0, 0, 0.771], ["Sn", "1a", 0, 0, 0.3463], ["Sn", "1a", 0, 0, 0.6329], ["Sn", "1b", 0, 0.5, 0.1498], ["Sn", "1b", 0, 0.5, 0.8628], ["Sn", "1c", 0.5, 0, 0.5444], ["Sn", "1c", 0.5, 0, 0.8622], ["Sn", "1d", 0.5, 0.5, 0.0584], ["Sn", "1d", 0.5, 0.5, 0.3472]]}}, "notes_on_the_results": {"notes": ["No lower state came from starting with parallel or opposed spins."]}, "run_times": {"relaxation_and_ground_state": ["The learned potential PET-MAD, first guess at the structure, which DFT may not use (13 atoms): 15 s on 4 vCPUs (AMD EPYC).", "r²SCAN single point, 7 runs (13 atoms): from 21 s (80 k-points, light settings) to 76 s (80 k-points, spin-polarised, light settings) on 4 vCPUs, summing to 5.5 min.", "r²SCAN single point, 5 runs: from 21 s (13 atoms, 216 k-points) to 2.2 min (26 atoms, 56 k-points, spin-polarised, light settings) on 16 vCPUs, summing to 4.8 min.", "r²SCAN relaxation, 2 runs (13 atoms): 42 s (98 k-points, 6 steps) and 46 s (216 k-points, 5 steps) on 16 vCPUs (Intel Xeon).", "r²SCAN single point with band energies (13 atoms, 140 k-points, bands at 138 k-points): 19 s on 16 vCPUs (AMD EPYC).", "r²SCAN single point with density of states (13 atoms, 50 k-points, 400-point k-mesh for the density of states): 16 s on 16 vCPUs (AMD EPYC).", "r²SCAN+SOC single point with density of states (13 atoms, 50 k-points, 400-point k-mesh for the density of states): 1.8 min on 16 vCPUs (Intel Xeon).", "Together these used 2.7 vCPU-hours."]}}